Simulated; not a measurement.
{"material": "LaS on 3C-SiC(110)", "family": "contacts to silicon carbide", "design": {"semiconductor": "3C-SiC", "face": "(110)", "contact": "LaS"}, "name": "LaS on 3C-SiC(110)", "semiconductor": "3C-SiC", "semiconductor_face": "(110)", "contact": "LaS", "contact_structure": "relaxed from COD 1539531", "contact_space_group": "Fm-3m", "spin": "none, so any magnetic order is left out", "terminating_element": null, "segregated_element": null, "method": "Periodic cells of alternating semiconductor and contact, each with two interfaces and its own orientation of the contact, which takes the strain. The learned potential PET-MAD chose each cell's endings and arrangement. Our DFT code then relaxed all but the semiconductor's middle in r²SCAN (PAW, 480 eV). A barrier joins r²SCAN's Fermi level to the bulk's HSE06 band edges through the electrostatic potential in that middle, with spin–orbit coupling in the valence edge. It and the interface energy are means of the cell's two interfaces. The interface energy is against the bulk semiconductor and the strained contact, whose strain energy is the learned potential's, at the chemical potentials given, which are in the middle of any range that is left free, and against the pure element for any added atoms. That with no reservoir has each cell at the potentials that favour it least, of those that the two crystals allow. A relaxation has settled once its forces are under 0.12 eV/Å and the next step promises under 0.03 eV, or once they are under 0.35 eV/Å and two steps have gained under 0.03 eV.", "check_against_measurements": {"summary": "This method failed its comparison with measurements on such contacts. Against 8 published barriers of cleanly laid or reacted contacts on bare 6H-SiC, it was 0.39 eV off (root mean square), and 0.18 eV too high on average. Seven more, on oxygen-covered 3C-SiC, were 0.71 eV too low. Over all 15, the difference between two contacts was 0.51 eV off, which is worse than the 0.41 eV of predicting none, and had the right sign in only 12 of 23 pairs that differ by 0.2 eV or more. Most compounds, and interface energies, are unchecked. The calculated gaps are 0.11 to 0.14 eV under the measured ones in Hara's thesis (Kyoto University). So these values are this method's, and aren't known to be a real contact's.", "properties": {}}, "notes": ["every interface is clean and at 0 K; the search lets the outer 3 to 4 Å of each crystal mix, which for a reactive metal can take up most or all of the contact, as that may be only 11 Å thick", "the search is short and can miss the lowest arrangement, and the barriers have no image lowering or band bending", "the k-mesh is shifted to leave out the zone's centre, so states at a band's very edge aren't sampled; a negative barrier means that the Fermi level lies in the band, and its size is rough", "VASP supplied the band edges' small steps from the k-mesh to the true extrema, and the spin–orbit shift"], "electron_barrier_eV": 0.58, "hole_barrier_eV": 1.65, "hse06_band_gap_eV": 2.22, "interface_energy_J_per_m2": 2.47, "interface_energy_with_no_reservoir_J_per_m2": 2.55, "values_are": "means over the cells", "cells_without_a_result": 0, "barrier_standard_error_eV": 0.19, "barrier_standard_error_is": "from the 0.27 eV by which such a contact's cells usually scatter", "chemical_potentials_against_the_elements_eV": {"Si": -0.36, "C": -0.36, "La": -2.44, "S": -2.44}, "cells": [{"contact_face": "(100)", "contact_strains_percent": [4.6, -1.4], "area_angstrom2": 53.6, "formula": "C49La15S15Si52", "electron_barrier_eV": 0.62, "hole_barrier_eV": 1.6, "interface_energy_J_per_m2": 2.36, "k_mesh": [6, 4, 1], "largest_force_eV_per_angstrom": 0.126, "relaxation_settled": true, "thickest_mixed_layer_angstrom": 0.0, "contact_atoms": 30, "contact_atoms_over_3.6_angstrom_from_the_semiconductors": 18, "structure_from_the_learned_potential": {"lattice_angstrom": [[-6.157, 0.0, 0.0], [-3.079, -8.707, 0.0], [0.043, 1.297, 36.096]], "species": ["La", "S", "S", "S", "La", "La", "S", "S", "S", "La", "La", "La", "C", "C", "Si", "Si", "Si", "C", "Si", "Si", "Si", "C", "C", "Si", "C", "C", "Si", "Si", "C", "Si", "C", "Si", "C", "Si", "C", "Si", "C", "Si", "C", "Si", "C", "Si", "C", "Si", "C", "Si", "C", "Si", "C", "Si", "C", "Si", "C", "Si", "C", "Si", "C", "Si", "C", "Si", "C", "Si", "C", "Si", "C", "Si", "C", "Si", "C", "Si", "C", "Si", "C", "Si", "C", "Si", "C", "Si", "C", "Si", "C", "Si", "C", "Si", "C", "Si", "C", "Si", "C", "Si", "C", "C", "Si", "Si", "Si", "Si", "C", "C", "C", "Si", "C", "Si", "C", "C", "C", "Si", "Si", "Si", "Si", "Si", "Si", "C", "C", "La", "La", "La", "S", "S", "S", "La", "La", "S", "S", "La", "S", "La", "La", "La", "S", "S", "S"], "cartesian_positions_angstrom": [[-3.126, -6.211, -14.477], [-6.213, -0.406, -14.348], [-3.133, -3.302, -14.319], [-6.208, -6.208, -14.333], [-6.208, -3.294, -14.365], [-3.131, -0.411, -14.363], [-3.13, -6.215, -11.707], [-6.228, -3.27, -11.532], [-3.15, -0.441, -11.495], [-6.2, -6.205, -11.027], [-3.114, -3.419, -10.773], [-6.231, -0.325, -10.761], [-6.162, -5.468, -8.525], [-3.08, -5.391, -8.509], [-4.749, -2.227, -8.488], [-4.588, -6.459, -8.432], [-7.732, -6.466, -8.433], [-6.202, -1.08, -8.428], [-1.744, -1.965, -8.348], [-6.192, -4.358, -7.017], [-3.091, -4.358, -6.973], [-7.664, -7.667, -6.959], [-4.589, -7.616, -6.929], [-3.01, -0.058, -6.933], [-1.573, -3.246, -6.929], [-4.636, -3.263, -6.927], [-9.222, -8.71, -6.942], [-7.686, -6.537, -5.407], [-6.159, -1.083, -5.382], [-4.621, -6.518, -5.394], [-3.08, -1.101, -5.364], [-4.629, -2.174, -5.385], [-6.162, -5.425, -5.415], [-1.537, -2.18, -5.38], [-3.075, -5.442, -5.4], [-6.157, -4.354, -3.848], [-7.696, -7.619, -3.848], [-3.079, -4.354, -3.848], [-4.618, -7.619, -3.848], [-3.079, 0.0, -3.848], [-4.618, -3.265, -3.848], [0.0, 0.0, -3.848], [-1.539, -3.265, -3.848], [-4.618, -2.177, -2.309], [-6.157, -5.442, -2.309], [-1.539, -2.177, -2.309], [-3.079, -5.442, -2.309], [-4.618, -6.531, -2.309], [-3.079, -1.088, -2.309], [-7.696, -6.531, -2.309], [-6.157, -1.088, -2.309], [-3.079, 0.0, -0.77], [-4.618, -3.265, -0.77], [0.0, 0.0, -0.77], [-1.539, -3.265, -0.77], [-3.079, -4.354, -0.77], [-4.618, -7.619, -0.77], [-6.157, -4.354, -0.77], [-7.696, -7.619, -0.77], [-4.618, -6.531, 0.77], [-3.079, -1.088, 0.77], [-7.696, -6.531, 0.77], [-6.157, -1.088, 0.77], [-1.539, -2.177, 0.77], [-3.079, -5.442, 0.77], [-4.618, -2.177, 0.77], [-6.157, -5.442, 0.77], [-3.079, -4.354, 2.309], [-4.618, -7.619, 2.309], [-6.157, -4.354, 2.309], [-7.696, -7.619, 2.309], [0.0, 0.0, 2.309], [-1.539, -3.265, 2.309], [-3.079, 0.0, 2.309], [-4.618, -3.265, 2.309], [-1.539, -2.177, 3.848], [-3.079, -5.442, 3.848], [-4.618, -2.177, 3.848], [-6.157, -5.442, 3.848], [-7.696, -6.531, 3.848], [-6.157, -1.088, 3.848], [-4.618, -6.531, 3.848], [-3.079, -1.088, 3.848], [0.0, -0.01, 5.395], [-1.541, -3.256, 5.394], [-3.078, -0.011, 5.407], [-4.616, -3.256, 5.394], [-6.157, -4.342, 5.392], [-7.695, -7.631, 5.381], [-3.078, -4.345, 5.378], [-4.619, -7.631, 5.381], [-3.078, -5.466, 6.884], [-7.696, -6.549, 6.915], [-4.618, -6.549, 6.916], [-1.543, -2.162, 6.945], [-4.614, -2.163, 6.946], [-6.157, -5.466, 6.926], [-6.157, -1.082, 6.949], [-3.079, -1.061, 6.987], [-3.08, -4.416, 8.43], [-1.539, -3.301, 8.469], [-6.16, -4.389, 8.46], [-4.621, -3.303, 8.471], [-7.706, -7.585, 8.488], [-4.607, -7.585, 8.489], [-3.078, -8.704, 8.527], [-6.156, -8.69, 8.612], [-7.992, -6.31, 9.869], [-4.315, -6.313, 9.873], [-4.656, -2.148, 9.974], [-1.494, -2.15, 9.976], [-6.155, -1.054, 10.039], [-3.076, -1.162, 10.074], [-6.162, -4.847, 11.972], [-3.086, -7.937, 12.244], [-3.083, -2.006, 12.551], [-3.081, -4.948, 12.92], [-6.167, -7.734, 12.99], [-6.168, -2.041, 13.149], [-3.087, -4.92, 15.771], [-6.166, -7.794, 15.827], [-3.091, -7.812, 15.74], [-3.09, -2.007, 15.787], [-6.165, -2.015, 15.915], [-6.167, -4.913, 15.796], [-3.086, -7.813, 18.755], [-6.164, -4.915, 18.776], [-3.086, -2.004, 18.774], [-3.089, -4.91, 18.706], [-6.168, -2.009, 18.822], [-6.168, -7.813, 18.78]]}, "structure_relaxed_in_r2scan": {"lattice_angstrom": [[-6.157, 0.0, 0.0], [-3.079, -8.707, 0.0], [0.098, 1.545, 35.873]], "species": ["La", "S", "S", "S", "La", "La", "S", "S", "S", "La", "La", "La", "C", "C", "Si", "Si", "Si", "C", "Si", "Si", "Si", "C", "C", "Si", "C", "C", "Si", "Si", "C", "Si", "C", "Si", "C", "Si", "C", "Si", "C", "Si", "C", "Si", "C", "Si", "C", "Si", "C", "Si", "C", "Si", "C", "Si", "C", "Si", "C", "Si", "C", "Si", "C", "Si", "C", "Si", "C", "Si", "C", "Si", "C", "Si", "C", "Si", "C", "Si", "C", "Si", "C", "Si", "C", "Si", "C", "Si", "C", "Si", "C", "Si", "C", "Si", "C", "Si", "C", "Si", "C", "Si", "C", "C", "Si", "Si", "Si", "Si", "C", "C", "C", "Si", "C", "Si", "C", "C", "C", "Si", "Si", "Si", "Si", "Si", "Si", "C", "C", "La", "La", "La", "S", "S", "S", "La", "La", "S", "S", "La", "S", "La", "La", "La", "S", "S", "S"], "cartesian_positions_angstrom": [[-3.137, -6.638, -14.311], [-6.229, -0.833, -14.233], [-3.145, -3.742, -14.204], [-6.211, -6.64, -14.221], [-6.222, -3.732, -14.353], [-3.152, -0.848, -14.294], [-3.106, -6.701, -11.497], [-6.246, -3.738, -11.546], [-3.167, -0.773, -11.419], [-6.184, -6.581, -11.024], [-3.124, -3.776, -10.652], [-6.266, -0.914, -10.936], [-6.157, -5.472, -8.527], [-3.083, -5.386, -8.491], [-4.726, -2.237, -8.502], [-4.595, -6.399, -8.363], [-7.723, -6.359, -8.318], [-6.188, -1.051, -8.468], [-1.739, -2.007, -8.386], [-6.19, -4.352, -7.001], [-3.092, -4.343, -6.942], [-7.666, -7.674, -6.972], [-4.586, -7.63, -6.932], [-3.008, -0.061, -6.936], [-1.574, -3.239, -6.928], [-4.635, -3.252, -6.926], [-9.223, -8.724, -6.952], [-7.685, -6.538, -5.4], [-6.157, -1.083, -5.381], [-4.617, -6.524, -5.393], [-3.08, -1.095, -5.369], [-4.627, -2.17, -5.379], [-6.16, -5.428, -5.413], [-1.539, -2.177, -5.376], [-3.074, -5.442, -5.394], [-6.157, -4.354, -3.848], [-7.696, -7.619, -3.848], [-3.079, -4.354, -3.848], [-4.618, -7.619, -3.848], [-3.079, 0.0, -3.848], [-4.618, -3.265, -3.848], [0.0, 0.0, -3.848], [-1.539, -3.265, -3.848], [-4.618, -2.177, -2.309], [-6.157, -5.442, -2.309], [-1.539, -2.177, -2.309], [-3.079, -5.442, -2.309], [-4.618, -6.531, -2.309], [-3.079, -1.088, -2.309], [-7.696, -6.531, -2.309], [-6.157, -1.088, -2.309], [-3.079, 0.0, -0.77], [-4.618, -3.265, -0.77], [0.0, 0.0, -0.77], [-1.539, -3.265, -0.77], [-3.079, -4.354, -0.77], [-4.618, -7.619, -0.77], [-6.157, -4.354, -0.77], [-7.696, -7.619, -0.77], [-4.618, -6.531, 0.77], [-3.079, -1.088, 0.77], [-7.696, -6.531, 0.77], [-6.157, -1.088, 0.77], [-1.539, -2.177, 0.77], [-3.079, -5.442, 0.77], [-4.618, -2.177, 0.77], [-6.157, -5.442, 0.77], [-3.079, -4.354, 2.309], [-4.618, -7.619, 2.309], [-6.157, -4.354, 2.309], [-7.696, -7.619, 2.309], [0.0, 0.0, 2.309], [-1.539, -3.265, 2.309], [-3.079, 0.0, 2.309], [-4.618, -3.265, 2.309], [-1.539, -2.177, 3.848], [-3.079, -5.442, 3.848], [-4.618, -2.177, 3.848], [-6.157, -5.442, 3.848], [-7.696, -6.531, 3.848], [-6.157, -1.088, 3.848], [-4.618, -6.531, 3.848], [-3.079, -1.088, 3.848], [-0.001, -0.005, 5.382], [-1.541, -3.259, 5.401], [-3.08, -0.004, 5.396], [-4.616, -3.258, 5.403], [-6.157, -4.344, 5.397], [-7.698, -7.621, 5.38], [-3.078, -4.345, 5.381], [-4.618, -7.621, 5.382], [-3.079, -5.442, 6.898], [-7.695, -6.535, 6.907], [-4.618, -6.534, 6.909], [-1.544, -2.163, 6.943], [-4.619, -2.163, 6.945], [-6.158, -5.452, 6.928], [-6.158, -1.081, 6.931], [-3.078, -1.062, 6.971], [-3.094, -4.429, 8.485], [-1.543, -3.302, 8.503], [-6.177, -4.442, 8.523], [-4.641, -3.305, 8.508], [-7.695, -7.587, 8.456], [-4.595, -7.58, 8.462], [-3.071, -8.678, 8.467], [-6.147, -8.672, 8.564], [-7.904, -6.34, 9.878], [-4.312, -6.331, 9.88], [-4.643, -2.012, 9.86], [-1.513, -2.013, 9.859], [-6.156, -1.022, 10.005], [-3.079, -1.12, 10.064], [-6.117, -5.186, 12.107], [-3.022, -8.086, 12.142], [-3.051, -2.158, 12.541], [-3.038, -5.056, 12.816], [-6.102, -7.942, 12.976], [-6.129, -2.305, 12.942], [-3.043, -5.11, 15.69], [-6.125, -7.991, 15.782], [-3.046, -7.999, 15.594], [-3.043, -2.199, 15.65], [-6.121, -2.198, 15.734], [-6.12, -5.098, 15.647], [-3.035, -8.005, 18.632], [-6.122, -5.097, 18.649], [-3.052, -2.174, 18.645], [-3.044, -5.093, 18.619], [-6.128, -2.193, 18.632], [-6.112, -7.989, 18.683]]}}, {"contact_face": "(110)", "contact_strains_percent": [4.6, 4.6], "area_angstrom2": 53.6, "formula": "C48La14S14Si48", "electron_barrier_eV": 0.53, "hole_barrier_eV": 1.69, "interface_energy_J_per_m2": 2.58, "k_mesh": [4, 4, 1], "largest_force_eV_per_angstrom": 0.101, "relaxation_settled": true, "thickest_mixed_layer_angstrom": 0.0, "contact_atoms": 28, "contact_atoms_over_3.6_angstrom_from_the_semiconductors": 20, "structure_from_the_learned_potential": {"lattice_angstrom": [[6.157, 4.354, 0.0], [-6.157, 4.354, 0.0], [1.528, 2.124, 33.38]], "species": ["La", "La", "S", "S", "S", "S", "La", "La", "Si", "Si", "C", "C", "C", "C", "Si", "Si", "C", "C", "Si", "Si", "Si", "Si", "C", "C", "Si", "C", "Si", "C", "Si", "C", "Si", "C", "Si", "C", "Si", "C", "Si", "C", "Si", "C", "Si", "C", "Si", "C", "Si", "C", "Si", "C", "Si", "C", "Si", "C", "Si", "C", "Si", "C", "Si", "C", "Si", "C", "Si", "C", "Si", "C", "Si", "C", "Si", "C", "Si", "C", "Si", "C", "Si", "C", "Si", "C", "Si", "C", "Si", "C", "Si", "C", "Si", "C", "Si", "C", "Si", "C", "C", "C", "Si", "Si", "Si", "Si", "C", "C", "Si", "Si", "C", "C", "C", "C", "Si", "Si", "La", "La", "S", "S", "S", "S", "La", "La", "La", "La", "S", "S", "La", "La", "S", "S", "La", "La", "S", "S"], "cartesian_positions_angstrom": [[-1.537, 7.287, -12.713], [-1.537, 2.933, -12.713], [1.544, 2.811, -12.71], [1.544, 7.165, -12.71], [-1.535, 5.468, -10.506], [-1.535, 1.115, -10.506], [1.532, 4.343, -10.271], [-4.625, 4.343, -10.271], [-1.538, 2.289, -8.492], [-1.538, 6.643, -8.492], [-3.1, 3.27, -8.454], [3.057, 3.27, -8.454], [0.023, 3.27, -8.455], [0.022, 7.624, -8.454], [1.541, 6.601, -8.29], [1.541, 2.247, -8.29], [-1.539, 1.099, -6.988], [-1.539, 5.453, -6.988], [-3.063, 4.345, -6.949], [3.094, 4.345, -6.949], [-0.016, 4.345, -6.949], [6.142, 4.345, -6.949], [1.539, 5.393, -6.891], [-4.618, 5.393, -6.891], [1.54, 6.537, -5.375], [-0.008, 3.267, -5.391], [-1.538, 6.528, -5.398], [-3.07, 3.267, -5.391], [-1.539, 2.174, -5.398], [3.088, 3.267, -5.391], [1.54, 2.184, -5.375], [-0.007, 7.621, -5.391], [-3.079, 4.354, -3.848], [1.539, 5.442, -3.848], [0.0, 0.0, -3.848], [-1.539, 5.442, -3.848], [0.0, 4.354, -3.848], [-1.539, 1.088, -3.848], [3.079, 4.354, -3.848], [1.539, 1.088, -3.848], [-1.539, 6.531, -2.309], [-3.079, 3.265, -2.309], [1.539, 2.177, -2.309], [0.0, 7.619, -2.309], [1.539, 6.531, -2.309], [0.0, 3.265, -2.309], [-1.539, 2.177, -2.309], [3.079, 3.265, -2.309], [-6.157, 4.354, -0.77], [-1.539, 5.442, -0.77], [3.079, 4.354, -0.77], [1.539, 1.088, -0.77], [-3.079, 4.354, -0.77], [1.539, 5.442, -0.77], [0.0, 4.354, -0.77], [-1.539, 1.088, -0.77], [1.539, 2.177, 0.77], [0.0, 7.619, 0.77], [-1.539, 2.177, 0.77], [3.079, 3.265, 0.77], [-1.539, 6.531, 0.77], [-3.079, 3.265, 0.77], [1.539, 6.531, 0.77], [0.0, 3.265, 0.77], [3.079, 4.354, 2.309], [1.539, 1.088, 2.309], [0.0, 4.354, 2.309], [-1.539, 1.088, 2.309], [-6.157, 4.354, 2.309], [-1.539, 5.442, 2.309], [-3.079, 4.354, 2.309], [1.539, 5.442, 2.309], [-1.539, 2.177, 3.848], [3.079, 3.265, 3.848], [1.539, 6.531, 3.848], [0.0, 3.265, 3.848], [1.539, 2.177, 3.848], [0.0, 7.619, 3.848], [-1.539, 6.531, 3.848], [-3.079, 3.265, 3.848], [-0.0, 4.352, 5.398], [-1.531, 1.09, 5.39], [-3.078, 4.36, 5.376], [1.532, 5.444, 5.39], [3.079, 4.36, 5.375], [-4.625, 5.445, 5.391], [0.001, -0.002, 5.398], [-1.532, 5.444, 5.391], [-3.079, 3.215, 6.89], [3.078, 3.215, 6.889], [1.524, 2.167, 6.951], [1.524, 6.521, 6.951], [-1.525, 2.167, 6.952], [-1.525, 6.521, 6.952], [-0.0, 7.628, 6.984], [-0.0, 3.275, 6.984], [3.081, 4.419, 8.295], [-3.076, 4.419, 8.295], [-1.562, 5.445, 8.454], [1.563, 5.442, 8.453], [-1.562, 1.091, 8.454], [-4.594, 5.442, 8.453], [-0.0, 0.11, 8.488], [-0.0, 4.463, 8.488], [3.071, 2.164, 10.281], [-3.086, 2.164, 10.281], [0.001, 3.278, 10.494], [0.001, 7.632, 10.494], [-3.078, 4.937, 12.694], [3.079, 4.937, 12.694], [-0.0, 5.055, 12.715], [-0.0, 0.701, 12.715], [3.079, 2.84, 14.707], [-3.078, 2.84, 14.707], [-0.001, 7.248, 14.639], [-0.001, 2.894, 14.639], [0.0, 5.058, 16.688], [0.0, 0.704, 16.688], [3.073, 5.012, 16.687], [-3.084, 5.012, 16.687], [3.076, 2.84, 18.66], [-3.081, 2.84, 18.66], [-0.006, 7.247, 18.746], [-0.006, 2.894, 18.746]]}, "structure_relaxed_in_r2scan": {"lattice_angstrom": [[6.157, 4.354, 0.0], [-6.157, 4.354, 0.0], [1.532, 2.11, 33.344]], "species": ["La", "La", "S", "S", "S", "S", "La", "La", "Si", "Si", "C", "C", "C", "C", "Si", "Si", "C", "C", "Si", "Si", "Si", "Si", "C", "C", "Si", "C", "Si", "C", "Si", "C", "Si", "C", "Si", "C", "Si", "C", "Si", "C", "Si", "C", "Si", "C", "Si", "C", "Si", "C", "Si", "C", "Si", "C", "Si", "C", "Si", "C", "Si", "C", "Si", "C", "Si", "C", "Si", "C", "Si", "C", "Si", "C", "Si", "C", "Si", "C", "Si", "C", "Si", "C", "Si", "C", "Si", "C", "Si", "C", "Si", "C", "Si", "C", "Si", "C", "Si", "C", "C", "C", "Si", "Si", "Si", "Si", "C", "C", "Si", "Si", "C", "C", "C", "C", "Si", "Si", "La", "La", "S", "S", "S", "S", "La", "La", "La", "La", "S", "S", "La", "La", "S", "S", "La", "La", "S", "S"], "cartesian_positions_angstrom": [[-1.536, 7.33, -12.666], [-1.536, 2.976, -12.666], [1.543, 2.854, -12.705], [1.543, 7.208, -12.705], [-1.538, 5.442, -10.551], [-1.538, 1.088, -10.551], [1.538, 4.388, -10.268], [-4.619, 4.388, -10.268], [-1.539, 2.296, -8.476], [-1.539, 6.65, -8.476], [-3.098, 3.27, -8.462], [3.059, 3.27, -8.462], [0.02, 3.27, -8.462], [0.02, 7.623, -8.462], [1.54, 6.625, -8.259], [1.54, 2.272, -8.259], [-1.539, 1.102, -6.986], [-1.539, 5.455, -6.986], [-3.061, 4.346, -6.95], [3.096, 4.347, -6.95], [-0.018, 4.347, -6.95], [6.14, 4.347, -6.95], [1.539, 5.392, -6.888], [-4.618, 5.392, -6.888], [1.539, 6.541, -5.368], [-0.005, 3.269, -5.388], [-1.539, 6.531, -5.398], [-3.073, 3.268, -5.388], [-1.539, 2.178, -5.398], [3.084, 3.269, -5.388], [1.539, 2.187, -5.368], [-0.005, 7.622, -5.388], [-3.079, 4.354, -3.848], [1.539, 5.442, -3.848], [0.0, 0.0, -3.848], [-1.539, 5.442, -3.848], [0.0, 4.354, -3.848], [-1.539, 1.088, -3.848], [3.079, 4.354, -3.848], [1.539, 1.088, -3.848], [-1.539, 6.531, -2.309], [-3.079, 3.265, -2.309], [1.539, 2.177, -2.309], [0.0, 7.619, -2.309], [1.539, 6.531, -2.309], [0.0, 3.265, -2.309], [-1.539, 2.177, -2.309], [3.079, 3.265, -2.309], [-6.157, 4.354, -0.77], [-1.539, 5.442, -0.77], [3.079, 4.354, -0.77], [1.539, 1.088, -0.77], [-3.079, 4.354, -0.77], [1.539, 5.442, -0.77], [0.0, 4.354, -0.77], [-1.539, 1.088, -0.77], [1.539, 2.177, 0.77], [0.0, 7.619, 0.77], [-1.539, 2.177, 0.77], [3.079, 3.265, 0.77], [-1.539, 6.531, 0.77], [-3.079, 3.265, 0.77], [1.539, 6.531, 0.77], [0.0, 3.265, 0.77], [3.079, 4.354, 2.309], [1.539, 1.088, 2.309], [0.0, 4.354, 2.309], [-1.539, 1.088, 2.309], [-6.157, 4.354, 2.309], [-1.539, 5.442, 2.309], [-3.079, 4.354, 2.309], [1.539, 5.442, 2.309], [-1.539, 2.177, 3.848], [3.079, 3.265, 3.848], [1.539, 6.531, 3.848], [0.0, 3.265, 3.848], [1.539, 2.177, 3.848], [0.0, 7.619, 3.848], [-1.539, 6.531, 3.848], [-3.079, 3.265, 3.848], [0.0, 4.353, 5.399], [-1.533, 1.091, 5.388], [-3.079, 4.363, 5.368], [1.534, 5.444, 5.388], [3.079, 4.363, 5.368], [-4.624, 5.444, 5.388], [-0.0, -0.001, 5.399], [-1.534, 5.444, 5.388], [-3.078, 3.213, 6.888], [3.078, 3.213, 6.889], [1.522, 2.168, 6.95], [1.522, 6.522, 6.95], [-1.522, 2.168, 6.95], [-1.522, 6.521, 6.95], [-0.0, 7.629, 6.986], [0.0, 3.276, 6.986], [3.079, 4.445, 8.261], [-3.078, 4.445, 8.261], [-1.56, 5.444, 8.462], [1.56, 5.443, 8.462], [-1.56, 1.09, 8.463], [-4.598, 5.444, 8.462], [-0.0, 0.116, 8.475], [-0.0, 4.47, 8.475], [3.078, 2.202, 10.278], [-3.079, 2.203, 10.278], [-0.001, 3.248, 10.542], [-0.001, 7.601, 10.542], [-3.079, 4.975, 12.697], [3.078, 4.975, 12.697], [-0.001, 5.098, 12.671], [-0.001, 0.744, 12.671], [3.077, 2.86, 14.688], [-3.08, 2.86, 14.688], [-0.001, 7.268, 14.618], [-0.001, 2.914, 14.618], [-0.002, 5.089, 16.676], [-0.002, 0.735, 16.676], [3.077, 5.046, 16.671], [-3.08, 5.046, 16.671], [3.076, 2.853, 18.654], [-3.082, 2.853, 18.654], [-0.003, 7.262, 18.732], [-0.003, 2.908, 18.732]]}}], "notes_on_the_results": {"notes": ["the search could add or remove atoms at the chemical potentials given, as if from a reservoir, and the interface energy includes what that gained; had the two crystals been their only source, with pure elements left over, the same cells would give 2.55 J/m², or less if those elements reacted in turn"]}, "run_times": ["structure search with the learned potential PET-MAD, 2 runs (124 to 131 atoms): 431 to 466 s each on 16 vCPUs (Intel Xeon).", "r²SCAN relaxation in our DFT code, 2 runs (124 to 131 atoms): 47 to 301 s each on 16 vCPUs (Intel Xeon).", "r²SCAN single point in our DFT code (131 atoms): 383 s on 16 vCPUs (Intel Xeon).", "r²SCAN single point in our DFT code (124 atoms): 116 s on 16 vCPUs (Intel Xeon)."]}